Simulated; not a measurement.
{"material": "amorphous Si₀.₈Sc₀.₂O₁.₆₃N₀.₁₈ on monolayer WSe₂", "family": "amorphous insulators on monolayer channels", "design": {"channel": "WSe2", "host": "Si", "guest": "Sc", "share": 0.2, "nitrogen": 0.1}, "what": "one periodic stack of amorphous Si₀.₈Sc₀.₂O₁.₆₃N₀.₁₈ and monolayer WSe₂, with two interfaces", "formula": "Sc10W12H8N10O84Se24Si40", "method": "A stack is periodic, with one perfect trigonal prismatic sheet of 12 formula units between the two faces of a film of the insulator. The film was melted and quenched alone by the learned potential PET-MAD, with every mass set to 25 u, and four hydrogens on each face, which extra anions balance (two H₂O in an oxide). Restraints kept it within 21 Å, the anions apart, and each hydrogen on an anion near its face. That potential, with D3's dispersion, laid the sheet on the film and set the stack's height. Then r²SCAN+rVV10 relaxed its atoms for up to about eight steps at Γ, and r²SCAN at one other k-point lined up the sheet and the film's middle by the potentials at their atoms. The insulator's edges are medians over 6 cells of the glass alone, which PET-MAD quenched and r²SCAN relaxed. They are from PBE0 with 1/ε∞ of exact exchange, in one snapshot of PET-MAD's zero-point and 300 K vibrations. The sheet is cut from the 2H crystal, as r²SCAN+rVV10 relaxes that. Its edges are the free sheet's in HSE06, each moved as spin–orbit coupling moves r²SCAN's. The code is our DFT code, but for the crystal, the spin–orbit shifts and the glass's ε∞, which are VASP's.", "check_against_measurements": {"summary": "This method failed its check, against 20 barriers for holes by photoemission on MoS₂ and WS₂ of one or more layers. A change of insulator was 1.31 eV off (root mean square), where 0.5 was allowed and predicting no change gives 1.28. The values were 1.0 eV off, and the worst, one each of TiO₂ and ZnO, 2.5 eV. Three changes of channel on silica were 0.95 eV off, against 0.57. Six conduction edges by internal photoemission were from 0.4 eV too low to 1.4 eV too high. These figures are from before hydrogen was tethered to the anions in the melt. The channel's gap, which the barrier for electrons subtracts, is unchecked, as are the density, the permittivity and the bonds.", "properties": {}}, "caveats": ["The barriers rest on the dipoles of the film's faces, which the potential and the assumed amount of hydrogen set, and the standard errors leave that out. The potential feels no long-range field, and nothing keeps a film unpolarised. So a stack's barriers are for the film's middle, between faces whose own can differ by 2 eV. An insulator that is grown on a sheet may meet it quite differently, and its screening of the sheet's gap isn't included.", "A stack has a gap if r²SCAN gives it over 0.3 eV at its one k-point. The others are averaged in, and the mean is unsound if they are the majority.", "By our own rule, a cell is partly crystallised if its cations' strongest Bragg peak is over half a perfect crystal's. Glassy ones have 0.15 to 0.4 of it, and some lie between.", "The hybrid's gaps of these glasses can miss those of real films by about 2 eV either way. Silica's is 9.9 eV against a measured 8.9 (Afanas'ev and Stesmans, 2000).", "The quick quench leaves defects in some films, such as molecules of water, or silicon with under four anions."], "against_photoemission": "This very pair wasn't compared. In the check's SiO₂ on multilayer WSe₂, the insulator's conduction edge over the channel's valence edge is 0.41 eV below one group's measured value. Nitrogen moves the valence edge, and this design may miss by another amount.", "this_stack": {"electron_barrier_ev": 2.195, "hole_barrier_ev": 3.464, "r2scan_gap_at_one_k_point_ev": 2.297}, "mean_of_all_stacks": {"electron_barrier_ev": 1.997, "hole_barrier_ev": 3.656, "percent_with_a_gap": 100.0}, "partly_crystallised": false, "strongest_bragg_peak_of_the_cations": 0.247, "closest_pair_across_without_hydrogen": {"atoms": "Se–O", "angstrom": 3.06}, "hydrogens_on_no_anion": 0, "quench_ps": 13.8, "structure_from_learned_potential": {"lattice_angstrom": [[11.424, 0.0, 0.0], [-5.712, 9.894, 0.0], [0.0, 0.0, 27.498]], "sites_fractional": [["W", 0.1493, 0.6581, 0.0592], ["Se", 0.817, 0.3244, 0.999], ["Se", 0.815, 0.3237, 0.12], ["W", 0.3156, 0.9903, 0.0585], ["Se", 0.9826, 0.657, 0.9989], ["Se", 0.9826, 0.6573, 0.1199], ["W", 0.1497, 0.1577, 0.0596], ["Se", 0.8177, 0.8253, 0.9986], ["Se", 0.8158, 0.8238, 0.1197], ["W", 0.3163, 0.4906, 0.0588], ["Se", 0.9832, 0.158, 0.9992], ["Se", 0.9827, 0.1571, 0.1201], ["W", 0.483, 0.8259, 0.0579], ["Se", 0.1494, 0.4904, 0.9997], ["Se", 0.1503, 0.4916, 0.1198], ["W", 0.4826, 0.3243, 0.0589], ["Se", 0.1489, 0.991, 0.9986], ["Se", 0.1501, 0.9904, 0.1196], ["W", 0.6505, 0.6582, 0.0585], ["Se", 0.3154, 0.3237, 0.9989], ["Se", 0.317, 0.3253, 0.1196], ["W", 0.8162, 0.991, 0.0593], ["Se", 0.4832, 0.6575, 0.9978], ["Se", 0.4825, 0.6591, 0.1172], ["W", 0.6494, 0.1574, 0.059], ["Se", 0.3148, 0.8238, 0.9979], ["Se", 0.3169, 0.8247, 0.119], ["W", 0.816, 0.4903, 0.0594], ["Se", 0.4831, 0.1576, 0.9984], ["Se", 0.4808, 0.1563, 0.1187], ["W", 0.9829, 0.824, 0.0594], ["Se", 0.6504, 0.4907, 0.9985], ["Se", 0.6488, 0.4912, 0.1194], ["W", 0.9821, 0.3236, 0.0599], ["Se", 0.6513, 0.9926, 0.9981], ["Se", 0.6484, 0.9903, 0.1194], ["Sc", 0.3729, 0.4424, 0.4664], ["O", 0.8805, 0.05, 0.5988], ["Si", 0.2529, 0.327, 0.3613], ["O", 0.8864, 0.0015, 0.4139], ["Si", 0.5039, 0.0697, 0.2594], ["O", 0.1505, 0.1948, 0.3919], ["O", 0.0486, 0.0461, 0.6603], ["O", 0.0572, 0.0356, 0.2878], ["O", 0.0764, 0.4992, 0.5744], ["O", 0.0112, 0.5545, 0.6544], ["O", 0.1867, 0.2004, 0.7458], ["O", 0.18, 0.8435, 0.3124], ["N", 0.1574, 0.7693, 0.409], ["Si", 0.3597, 0.1923, 0.8382], ["O", 0.9101, 0.4613, 0.8158], ["Si", 0.6183, 0.6642, 0.2667], ["O", 0.1462, 0.4398, 0.8186], ["O", 0.9622, 0.0191, 0.7937], ["O", 0.6507, 0.4011, 0.3226], ["Si", 0.5275, 0.2752, 0.5131], ["Si", 0.2937, 0.7809, 0.6093], ["Sc", 0.9106, 0.8363, 0.2812], ["O", 0.5707, 0.7812, 0.5747], ["O", 0.9299, 0.706, 0.3358], ["Si", 0.5641, 0.0378, 0.6215], ["Si", 0.9414, 0.3787, 0.3939], ["Si", 0.6743, 0.1943, 0.4353], ["N", 0.428, 0.3134, 0.6884], ["O", 0.8837, 0.5754, 0.7395], ["O", 0.7094, 0.988, 0.35], ["O", 0.5116, 0.5723, 0.3073], ["O", 0.9602, 0.5033, 0.2493], ["O", 0.5894, 0.1982, 0.4808], ["Si", 0.1942, 0.6527, 0.4315], ["Sc", 0.8289, 0.5163, 0.3022], ["O", 0.454, 0.3371, 0.4818], ["N", 0.3472, 0.6726, 0.4152], ["Si", 0.8485, 0.6772, 0.7109], ["O", 0.7131, 0.076, 0.4421], ["O", 0.0815, 0.9236, 0.3894], ["O", 0.3793, 0.4357, 0.3923], ["Si", 0.0786, 0.7957, 0.3601], ["Si", 0.0032, 0.6735, 0.6253], ["N", 0.5539, 0.2192, 0.2325], ["Si", 0.3431, 0.317, 0.7418], ["O", 0.4184, 0.1685, 0.5512], ["O", 0.685, 0.3252, 0.7697], ["Si", 0.1137, 0.0607, 0.7772], ["Si", 0.5582, 0.4644, 0.6642], ["O", 0.1837, 0.4636, 0.6575], ["O", 0.6465, 0.4342, 0.6265], ["O", 0.1029, 0.2882, 0.2584], ["O", 0.3584, 0.2487, 0.8919], ["O", 0.9242, 0.2932, 0.6304], ["Si", 0.6529, 0.8678, 0.6902], ["Si", 0.622, 0.699, 0.6074], ["O", 0.2363, 0.6492, 0.3027], ["O", 0.7116, 0.8356, 0.2804], ["O", 0.4035, 0.9071, 0.3507], ["O", 0.3412, 0.46, 0.7475], ["O", 0.7134, 0.8065, 0.6489], ["O", 0.9302, 0.4109, 0.3366], ["Sc", 0.6194, 0.6385, 0.7809], ["O", 0.4768, 0.7894, 0.3003], ["O", 0.5186, 0.1398, 0.6444], ["O", 0.2548, 0.161, 0.2304], ["Si", 0.7332, 0.973, 0.4071], ["O", 0.4434, 0.1225, 0.3108], ["O", 0.6288, 0.0381, 0.2704], ["N", 0.9772, 0.7701, 0.6682], ["O", 0.1798, 0.6491, 0.4915], ["O", 0.4268, 0.5897, 0.824], ["O", 0.5427, 0.7335, 0.7194], ["O", 0.0166, 0.8289, 0.2298], ["O", 0.5977, 0.958, 0.6634], ["O", 0.2614, 0.0218, 0.6643], ["N", 0.4307, 0.3062, 0.7897], ["O", 0.8306, 0.7796, 0.7472], ["O", 0.1976, 0.9498, 0.4851], ["O", 0.3159, 0.6805, 0.5662], ["O", 0.0698, 0.5081, 0.4157], ["Si", 0.0976, 0.9446, 0.6808], ["Si", 0.4401, 0.058, 0.365], ["O", 0.2046, 0.0799, 0.8252], ["O", 0.2897, 0.2693, 0.3122], ["N", 0.3615, 0.9191, 0.2485], ["O", 0.887, 0.5998, 0.5846], ["Si", 0.818, 0.9059, 0.7723], ["N", 0.7451, 0.6284, 0.2568], ["O", 0.543, 0.6566, 0.2152], ["Si", 0.7245, 0.5176, 0.5772], ["Si", 0.0313, 0.0661, 0.6017], ["Si", 0.8567, 0.1774, 0.5883], ["O", 0.6949, 0.1195, 0.587], ["O", 0.0742, 0.9674, 0.5763], ["Si", 0.4845, 0.7392, 0.4516], ["O", 0.6919, 0.6408, 0.5721], ["N", 0.2049, 0.423, 0.5102], ["Sc", 0.249, 0.9963, 0.5516], ["N", 0.4316, 0.9207, 0.5841], ["Sc", 0.3766, 0.6086, 0.3456], ["O", 0.7158, 0.5485, 0.8088], ["O", 0.6758, 0.5711, 0.7034], ["Si", 0.7985, 0.4809, 0.786], ["O", 0.9645, 0.2518, 0.4016], ["O", 0.4831, 0.8481, 0.4921], ["Si", 0.0521, 0.4469, 0.6314], ["Si", 0.014, 0.1517, 0.4225], ["O", 0.0601, 0.1677, 0.4789], ["O", 0.4745, 0.145, 0.8312], ["O", 0.9305, 0.2428, 0.5369], ["Si", 0.4122, 0.1469, 0.6808], ["Si", 0.6306, 0.9164, 0.3007], ["Si", 0.0826, 0.2653, 0.5254], ["Si", 0.1973, 0.9317, 0.4283], ["Si", 0.3236, 0.8184, 0.3002], ["O", 0.1969, 0.4244, 0.3411], ["O", 0.4928, 0.6279, 0.4847], ["Si", 0.2863, 0.5314, 0.7896], ["O", 0.276, 0.64, 0.7574], ["Sc", 0.1972, 0.9635, 0.2479], ["O", 0.7009, 0.8179, 0.8106], ["O", 0.8061, 0.341, 0.4247], ["Si", 0.0523, 0.5023, 0.8419], ["Si", 0.5266, 0.2271, 0.7789], ["Si", 0.1862, 0.5487, 0.5314], ["O", 0.1251, 0.2135, 0.5748], ["O", 0.3372, 0.0548, 0.4052], ["O", 0.0072, 0.4393, 0.8959], ["O", 0.7721, 0.9671, 0.7278], ["O", 0.4527, 0.1197, 0.7348], ["O", 0.1047, 0.9463, 0.7401], ["Sc", 0.3387, 0.6128, 0.693], ["Si", 0.4683, 0.8169, 0.5485], ["Sc", 0.4956, 0.3169, 0.2847], ["O", 0.1521, 0.6656, 0.8434], ["O", 0.3142, 0.7532, 0.6629], ["O", 0.6238, 0.8189, 0.4206], ["O", 0.152, 0.7772, 0.5976], ["Si", 0.1635, 0.1894, 0.2688], ["O", 0.5039, 0.5612, 0.6382], ["O", 0.5886, 0.1528, 0.3854], ["O", 0.6676, 0.4056, 0.5358], ["Sc", 0.0829, 0.4437, 0.2881], ["H", 0.4737, 0.6807, 0.2178], ["H", 0.6121, 0.2492, 0.2024], ["H", 0.9912, 0.5693, 0.2236], ["H", 0.7709, 0.6368, 0.221], ["H", 0.4449, 0.6636, 0.8456], ["H", 0.4446, 0.3042, 0.9067], ["H", 0.0778, 0.4512, 0.918], ["H", 0.1895, 0.7055, 0.8121]]}, "structure_after_r2scan": {"lattice_angstrom": [[11.424, 0.0, 0.0], [-5.712, 9.894, 0.0], [0.0, 0.0, 27.498]], "sites_fractional": [["W", 0.09, 0.6585, 0.0571], ["Se", 0.757, 0.3249, 0.9961], ["Se", 0.7573, 0.3257, 0.1175], ["W", 0.256, 0.9914, 0.0568], ["Se", 0.9236, 0.6586, 0.9962], ["Se", 0.9228, 0.658, 0.1177], ["W", 0.0904, 0.1589, 0.0572], ["Se", 0.7568, 0.8252, 0.9962], ["Se", 0.757, 0.8253, 0.1179], ["W", 0.2563, 0.4915, 0.0571], ["Se", 0.9237, 0.1585, 0.9964], ["Se", 0.9233, 0.1583, 0.118], ["W", 0.4231, 0.8261, 0.0568], ["Se", 0.0901, 0.4917, 0.9965], ["Se", 0.0901, 0.4918, 0.118], ["W", 0.4227, 0.3246, 0.057], ["Se", 0.0897, 0.9922, 0.9962], ["Se", 0.09, 0.9922, 0.1179], ["W", 0.5903, 0.6588, 0.0571], ["Se", 0.2562, 0.3254, 0.9964], ["Se", 0.2569, 0.3252, 0.1182], ["W", 0.7567, 0.9917, 0.057], ["Se", 0.4232, 0.6587, 0.9963], ["Se", 0.4227, 0.6593, 0.1171], ["W", 0.5901, 0.1585, 0.0571], ["Se", 0.2561, 0.8248, 0.996], ["Se", 0.2564, 0.8252, 0.1179], ["W", 0.7566, 0.4914, 0.0567], ["Se", 0.4235, 0.1578, 0.9964], ["Se", 0.4223, 0.1578, 0.1175], ["W", 0.9234, 0.8254, 0.057], ["Se", 0.5896, 0.4915, 0.9962], ["Se", 0.5899, 0.4913, 0.1177], ["W", 0.9235, 0.3251, 0.0571], ["Se", 0.5903, 0.9922, 0.9962], ["Se", 0.59, 0.9918, 0.118], ["Sc", 0.3875, 0.4499, 0.4657], ["O", 0.8962, 0.0552, 0.6], ["Si", 0.2711, 0.3227, 0.3622], ["O", 0.9026, 0.0031, 0.4181], ["Si", 0.5231, 0.0563, 0.2568], ["O", 0.1685, 0.1939, 0.3946], ["O", 0.0653, 0.0511, 0.6611], ["O", 0.0811, 0.0298, 0.2846], ["O", 0.0901, 0.5064, 0.575], ["O", 0.0245, 0.5594, 0.6554], ["O", 0.2024, 0.2088, 0.746], ["O", 0.1999, 0.838, 0.3116], ["N", 0.1747, 0.7698, 0.4081], ["Si", 0.374, 0.2066, 0.8395], ["O", 0.9338, 0.4885, 0.8206], ["Si", 0.6361, 0.6604, 0.2632], ["O", 0.1488, 0.4268, 0.8151], ["O", 0.9765, 0.0284, 0.7938], ["O", 0.6611, 0.3903, 0.3125], ["Si", 0.5422, 0.2801, 0.5121], ["Si", 0.3081, 0.7873, 0.6096], ["Sc", 0.9333, 0.8292, 0.2763], ["O", 0.5846, 0.7865, 0.5755], ["O", 0.9479, 0.699, 0.3328], ["Si", 0.5783, 0.0435, 0.6217], ["Si", 0.9587, 0.3784, 0.3937], ["Si", 0.6881, 0.1974, 0.4333], ["N", 0.4439, 0.3198, 0.6891], ["O", 0.8967, 0.5825, 0.7416], ["O", 0.7337, 0.9872, 0.3502], ["O", 0.5269, 0.5675, 0.3032], ["O", 0.9832, 0.5027, 0.2491], ["O", 0.6037, 0.2054, 0.4785], ["Si", 0.2104, 0.653, 0.4312], ["Sc", 0.8434, 0.5084, 0.299], ["O", 0.4649, 0.342, 0.4833], ["N", 0.3621, 0.6665, 0.4167], ["Si", 0.8619, 0.6834, 0.7124], ["O", 0.7255, 0.0782, 0.4412], ["O", 0.0954, 0.92, 0.3856], ["O", 0.3993, 0.4345, 0.392], ["Si", 0.0949, 0.7907, 0.3581], ["Si", 0.0173, 0.6788, 0.6262], ["N", 0.5634, 0.1974, 0.2264], ["Si", 0.3591, 0.3254, 0.7419], ["O", 0.4351, 0.1698, 0.5503], ["O", 0.7039, 0.3352, 0.7752], ["Si", 0.1285, 0.0699, 0.7779], ["Si", 0.5735, 0.4705, 0.6647], ["O", 0.1985, 0.4703, 0.6576], ["O", 0.6611, 0.4396, 0.6269], ["O", 0.1253, 0.2847, 0.2587], ["O", 0.3654, 0.2679, 0.891], ["O", 0.9386, 0.2988, 0.6311], ["Si", 0.6661, 0.8736, 0.6909], ["Si", 0.6356, 0.7041, 0.6081], ["O", 0.2565, 0.6429, 0.305], ["O", 0.7302, 0.83, 0.2799], ["O", 0.4212, 0.9047, 0.3517], ["O", 0.3574, 0.4684, 0.748], ["O", 0.7267, 0.812, 0.6497], ["O", 0.9477, 0.4061, 0.3362], ["Sc", 0.6292, 0.6466, 0.7827], ["O", 0.4983, 0.7865, 0.3043], ["O", 0.5334, 0.1452, 0.6453], ["O", 0.2884, 0.168, 0.2322], ["Si", 0.7503, 0.9748, 0.408], ["O", 0.4586, 0.1131, 0.307], ["O", 0.6504, 0.0306, 0.2697], ["N", 0.9921, 0.7753, 0.6696], ["O", 0.1947, 0.6535, 0.4915], ["O", 0.429, 0.591, 0.8257], ["O", 0.556, 0.7402, 0.7206], ["O", 0.0479, 0.8241, 0.2279], ["O", 0.6105, 0.9633, 0.6639], ["O", 0.2784, 0.0272, 0.668], ["N", 0.4469, 0.3165, 0.79], ["O", 0.843, 0.7871, 0.7473], ["O", 0.2103, 0.9562, 0.4817], ["O", 0.3296, 0.6862, 0.5667], ["O", 0.0854, 0.5088, 0.4158], ["Si", 0.1134, 0.9496, 0.6825], ["Si", 0.4559, 0.0567, 0.3626], ["O", 0.22, 0.0912, 0.8257], ["O", 0.3064, 0.2615, 0.3141], ["N", 0.3814, 0.9051, 0.2485], ["O", 0.9007, 0.6048, 0.5856], ["Si", 0.8323, 0.914, 0.7726], ["N", 0.766, 0.6292, 0.253], ["O", 0.5645, 0.6584, 0.2114], ["Si", 0.7382, 0.5221, 0.5773], ["Si", 0.0471, 0.0714, 0.6027], ["Si", 0.8722, 0.1824, 0.5891], ["O", 0.7102, 0.1249, 0.5877], ["O", 0.0897, 0.973, 0.5767], ["Si", 0.5, 0.7414, 0.4527], ["O", 0.7058, 0.6458, 0.573], ["N", 0.2207, 0.4289, 0.5117], ["Sc", 0.2612, 0.0021, 0.5479], ["N", 0.4469, 0.9258, 0.5845], ["Sc", 0.3971, 0.6029, 0.3454], ["O", 0.73, 0.5608, 0.8104], ["O", 0.69, 0.5768, 0.7041], ["Si", 0.815, 0.4934, 0.7896], ["O", 0.9826, 0.2527, 0.4034], ["O", 0.4959, 0.8515, 0.4923], ["Si", 0.066, 0.4528, 0.6317], ["Si", 0.0317, 0.1532, 0.4247], ["O", 0.0792, 0.1719, 0.4812], ["O", 0.4877, 0.1576, 0.834], ["O", 0.9468, 0.2475, 0.5379], ["Si", 0.4298, 0.154, 0.6827], ["Si", 0.6526, 0.9113, 0.3014], ["Si", 0.0996, 0.271, 0.5268], ["Si", 0.2119, 0.9332, 0.4248], ["Si", 0.343, 0.8117, 0.3014], ["O", 0.2137, 0.4189, 0.3421], ["O", 0.5099, 0.6329, 0.4871], ["Si", 0.2915, 0.532, 0.7901], ["O", 0.2812, 0.6391, 0.7574], ["Sc", 0.2252, 0.9614, 0.2471], ["O", 0.7156, 0.8265, 0.8111], ["O", 0.8221, 0.3427, 0.4234], ["Si", 0.0485, 0.4666, 0.8467], ["Si", 0.5439, 0.238, 0.7817], ["Si", 0.1998, 0.554, 0.5319], ["O", 0.1412, 0.2199, 0.5768], ["O", 0.3517, 0.0566, 0.4019], ["O", 0.9639, 0.344, 0.8843], ["O", 0.7855, 0.9743, 0.728], ["O", 0.4753, 0.132, 0.7367], ["O", 0.1175, 0.9527, 0.7418], ["Sc", 0.3508, 0.6189, 0.6943], ["Si", 0.4822, 0.8212, 0.5487], ["Sc", 0.5009, 0.2976, 0.2763], ["O", 0.162, 0.6099, 0.871], ["O", 0.3293, 0.7601, 0.6632], ["O", 0.6388, 0.8214, 0.4217], ["O", 0.1658, 0.7829, 0.5985], ["Si", 0.1863, 0.1865, 0.2689], ["O", 0.5181, 0.5669, 0.639], ["O", 0.6038, 0.1555, 0.3832], ["O", 0.6814, 0.4103, 0.5359], ["Sc", 0.1019, 0.4388, 0.2882], ["H", 0.4898, 0.6748, 0.2136], ["H", 0.6295, 0.2318, 0.1985], ["H", 0.0176, 0.574, 0.2252], ["H", 0.7863, 0.6275, 0.2169], ["H", 0.4342, 0.6461, 0.8532], ["H", 0.4467, 0.3257, 0.9089], ["H", 0.0062, 0.3024, 0.9018], ["H", 0.1407, 0.681, 0.8727]]}, "definitions": "The barrier for holes is the channel's valence edge less the insulator's, and that for electrons is the insulator's conduction edge less the channel's. By our own rule, the glass's valence edge passes over one filled level for every 20 anions, which in oxides usually puts it 0.2 to 0.7 eV under the highest, and with nitrogen can put it further. Its conduction edge passes over up to as many empty levels that are spread over fewer than ten atoms.", "run_times": ["r²SCAN and HSE06 on the channel in our DFT code, 2 runs (3 to 12 atoms): 24 to 45 s each on 16 vCPUs (AMD EPYC, Intel Xeon).", "melt, quench and vibrations of the glass with PET-MAD, 6 runs (115 atoms): 2,435 to 3,350 s each on 4 vCPUs (AMD EPYC).", "r²SCAN relaxation of the glass in our DFT code, 6 runs (115 atoms): 192 to 335 s each on 16 vCPUs (AMD EPYC, Intel Xeon).", "levels of the glass in our DFT code, once with HSE06 and twice with dielectric-dependent PBE0, 6 runs (115 atoms): 290 to 438 s each on 16 vCPUs (AMD EPYC, Intel Xeon).", "melt and quench of the film with PET-MAD, 16 runs (152 atoms): 2,594 to 3,321 s each on 4 vCPUs (AMD EPYC).", "relaxation of the sheet on the film with PET-MAD and D3, 16 runs (188 atoms): 354 to 867 s each on 4 vCPUs (AMD EPYC, Intel Xeon).", "r²SCAN+rVV10 relaxation of the stack in our DFT code, 16 runs (188 atoms): 85 to 270 s each on 16 vCPUs (AMD EPYC, Intel Xeon)."]}